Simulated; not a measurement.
{"formula": "BaPdZrSe3", "space_group": "P2_1/m", "property": "relaxed structure and formation energy", "method": {"name": "r²SCAN+rVV10", "program": "dft"}, "notes": ["A learned potential took the relaxation's first steps, and DFT finished it. No distortion of lower symmetry was looked for, except any that an order of spins or orbitals brings, so the crystal may be unstable against one.", "The hull is built from a list of measured and predicted phases of these elements, in the same method. Most of those were relaxed by a learned potential and then loosely by DFT, which in a few left the potential's cell as it was.", "In our tests the cohesive energies of 22 transition metals missed by 0.4 eV per atom on average, and a compound carries its elements' errors in proportion.", "A label such as Se1 counts that element's sites, in the structure's order.", "Our list of phases has no other structure of this formula, so none was compared."], "caution": "Some of these results are doubtful; see the notes after them.", "values": {"formation_energy_eV_per_atom": -1.624, "energy_above_hull_meV_per_atom": 22, "cohesive_energy_eV_per_atom": 5.08, "band_gap_eV": 0.0, "states_at_fermi_level_per_eV_per_atom": 0.06, "unenhanced_sommerfeld_coefficient_mJ_per_K2_per_mol_of_atoms": 0.13, "density_g_per_cm3": 6.49, "volume_Å3_per_atom": 24.38, "magnetic_order": "none", "dimensions_of_bonding": 3, "is_polar": false, "nearest_neighbours_Å": {"Pd–Se": 2.5, "Zr–Se": 2.61, "Ba–Se": 3.23}, "neighbours": {"Ba": "8 Se at 3.23 to 3.83 Å and 2 Pd at 3.69 Å", "Pd": "4 Se (1 at 2.50, 2 at 2.70 and 1 at 2.74 Å), 2 Pd at 2.95 Å and 2 Zr at 2.96 Å [PdSe₄ tetrahedron, angles 95 to 114°]", "Zr": "6 Se at 2.61 to 2.80 Å and 2 Pd at 2.96 Å [ZrSe₆ octahedron, angles 78 to 109°]", "Se1": "1 Pd at 2.50 Å, 2 Zr at 2.73 Å and 3 Ba (2 at 3.28 and 1 at 3.83 Å)", "Se2": "3 Zr (2 at 2.79 and 1 at 2.80 Å) and 2 Ba at 3.24 Å", "Se3": "1 Zr at 2.61 Å, 3 Pd (2 at 2.70 and 1 at 2.74 Å) and 3 Ba (2 at 3.23 and 1 at 3.59 Å)"}, "shortest_distances_of_other_pairs_Å": {"Ba–Ba": 3.99, "Zr–Zr": 3.99}, "lowest_mixture_of_other_formulas": [{"formula": "BaZrSe3", "space_group": "Pnma", "share_of_atoms": 0.737, "formation_energy_eV_per_atom": -1.963, "structure_is_from": "the Materials Project"}, {"formula": "ZrPd8", "space_group": "I4/mmm", "share_of_atoms": 0.13, "formation_energy_eV_per_atom": -0.441, "structure_is_by_analogy": true}, {"formula": "Pd7Se4", "space_group": "P2_12_12", "share_of_atoms": 0.08, "formation_energy_eV_per_atom": -0.303, "structure_is_from": "the Materials Project"}, {"formula": "Ba4ZrSe6", "space_group": "R-3c", "share_of_atoms": 0.053, "formation_energy_eV_per_atom": -2.215, "structure_is_by_analogy": true}], "energy_above_that_mixture_meV_per_atom": 22}, "structure": {"cell": {"a": 7.977, "b": 3.989, "c": 9.768, "beta": 109.72}, "sites": [["Ba", "2e", 0.2513, 0.25, 0.2874], ["Pd", "2e", 0.0807, 0.25, 0.6142], ["Zr", "2e", 0.7071, 0.25, 0.1746], ["Se", "2e", 0.0844, 0.25, 0.8707], ["Se", "2e", 0.551, 0.25, 0.8708], ["Se", "2e", 0.728, 0.25, 0.4467]], "relaxed_in": "r²SCAN+rVV10", "before_relaxation": {"source": "a calculated one from the Alexandria database", "space_group": "P2_1/m", "cell": {"a": 8.053, "b": 4.034, "c": 9.898, "beta": 109.31}, "sites": [["Ba", "2e", 0.2478, 0.25, 0.287], ["Pd", "2e", 0.0858, 0.25, 0.6135], ["Zr", "2e", 0.7047, 0.25, 0.1744], ["Se", "2e", 0.0862, 0.25, 0.8688], ["Se", "2e", 0.5525, 0.25, 0.8718], ["Se", "2e", 0.7307, 0.25, 0.4464]]}}, "notes_on_the_results": {"notes": ["The states at the Fermi level are averaged over about 0.1 eV. Its bands overlap so little that this average may be what gives it most of them, so they and the Sommerfeld coefficient are only rough.", "Through its 8 Se, Ba shares faces with 2 Ba and 1 Zr, edges with 4 Ba, 3 Pd and 3 Zr, and corners with 6 Pd and 6 Zr. Through its 4 Se, Pd shares edges with 3 Ba, 2 Pd and 2 Zr, and corners with 6 Ba, 2 Pd (Pd–Se–Pd 95°) and 1 Zr. Through its 6 Se, Zr shares a face with 1 Ba, edges with 3 Ba, 2 Pd and 4 Zr, and corners with 6 Ba and 1 Pd.", "The formation energy is relative to bcc Ba, fcc Pd (ferromagnetic in r²SCAN+rVV10, unlike the real metal; the moments lower that metal by about 10 meV per Pd atom), ω-Zr (lower in r²SCAN+rVV10 than its usual form) and trigonal Se.", "No lower state came from starting with parallel spins.", "It has no gap, as the valence and conduction bands overlap, by at least 0.13 eV.", "Its bands, in r²SCAN+rVV10, touch or overlap only slightly, and that functional can close a real gap."], "on_the_method": {"known_error": "On compounds with a large volume per atom in our tests, it missed measured formation enthalpies by 0.06 eV per atom and volumes by 1.7% on average. Its competing phases and elements may have used any of our builds. Put on one zero, their energies agreed within 0.13 meV per atom in nine of ten, but about one magnetic run in fifty ended in another state."}}, "run_times": {"relaxation_and_ground_state": ["The learned potential PET-MAD, first guess at the structure, which DFT may not use (12 atoms): 14 s on 4 vCPUs (AMD EPYC).", "r²SCAN+rVV10 single point (12 atoms, 36 k-points, spin-polarised): 20 s on 4 vCPUs (AMD EPYC).", "r²SCAN+rVV10 single point, 4 runs (12 atoms): from 7 s (120 k-points, light settings) to 15 s (320 k-points) on 16 vCPUs (AMD EPYC), summing to 45 s.", "r²SCAN+rVV10 relaxation (12 atoms, 140 k-points, 7 steps): 20 s on 16 vCPUs (AMD EPYC).", "r²SCAN+rVV10 single point with band energies, 3 runs (12 atoms, 160 k-points): from 9 s (bands at 10 k-points) to 18 s (bands at 251 k-points) on 16 vCPUs (AMD EPYC), summing to 38 s.", "Together these used 30 vCPU-minutes."]}}